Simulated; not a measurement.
{"formula": "YZr2RhPt2Zn3", "space_group": "Amm2", "property": "relaxed structure and formation energy", "method": {"name": "r²SCAN", "program": "dft", "known_error": "On alloys and other crystals with few anions or none in our tests, it missed measured formation enthalpies by 0.05 eV per atom and volumes by 1.5% on average. Its competing phases and elements may have used any of our builds. Put on one zero, their energies agreed within 0.13 meV per atom in nine of ten, but about one magnetic run in fifty ended in another state."}, "notes": ["A learned potential took the relaxation's first steps, and DFT finished it. No distortion of lower symmetry was looked for, except any that an order of spins or orbitals brings, so the crystal may be unstable against one.", "The values with spin–orbit coupling rest on a further run, with no atom moved. All the others leave it out.", "The hull is built from a list of measured and predicted phases of these elements, in the same method. Most of those were relaxed by a learned potential and then loosely by DFT, which in a few left the potential's cell as it was.", "In our tests the cohesive energies of 22 transition metals missed by 0.4 eV per atom on average, and a compound carries its elements' errors in proportion.", "The states at the Fermi level are averaged over about 0.1 eV.", "A label such as Zn1 counts that element's sites, in the structure's order.", "Our list of phases has no other structure of this formula, so none was compared."], "structure": {"cell": {"a": 3.613, "b": 12.433, "c": 7.154}, "sites": [["Y", "2a", 0, 0, 0], ["Zr", "4d", 0, 0.1989, 0.4017], ["Rh", "2a", 0, 0, 0.5945], ["Pt", "4e", 0.5, 0.1723, 0.1046], ["Zn", "2b", 0.5, 0, 0.3433], ["Zn", "4e", 0.5, 0.1289, 0.728]], "relaxed_in": "r²SCAN", "before_relaxation": {"source": "a calculated one from the Open Quantum Materials Database", "space_group": "Amm2", "cell": {"a": 3.648, "b": 12.499, "c": 7.188}, "sites": [["Y", "2a", 0, 0, 0], ["Zr", "4d", 0, 0.1987, 0.3997], ["Rh", "2a", 0, 0, 0.5928], ["Pt", "4e", 0.5, 0.1723, 0.1023], ["Zn", "2b", 0.5, 0, 0.3415], ["Zn", "4e", 0.5, 0.1286, 0.7269]]}}, "values": {"formation_energy_eV_per_atom": -0.835, "energy_above_hull_meV_per_atom": 62, "cohesive_energy_eV_per_atom": 4.91, "band_gap_eV": 0.0, "states_at_fermi_level_per_eV_per_atom": 0.75, "unenhanced_sommerfeld_coefficient_mJ_per_K2_per_mol_of_atoms": 1.78, "density_g_per_cm3": 9.93, "volume_Å3_per_atom": 17.85, "magnetic_order": "none", "formation_energy_with_spin_orbit_eV_per_atom": -0.832, "band_gap_with_spin_orbit_eV": 0.0, "states_at_fermi_level_with_spin_orbit_per_eV_per_atom": 0.73, "dimensions_of_bonding": 3, "is_polar": true, "nearest_neighbours_Å": {"Rh–Zn": 2.55, "Pt–Zn": 2.63, "Zr–Pt": 2.81, "Y–Pt": 2.9}, "neighbours": {"Y": "4 Pt at 2.90 Å, 1 Rh at 2.90 Å, 6 Zn (2 at 3.05 and 4 at 3.10 Å) and 2 Y at 3.61 Å", "Zr": "4 Pt (2 at 2.81 and 2 at 2.82 Å), 1 Rh at 2.83 Å, 6 Zn (2 at 3.06, 2 at 3.08 and 2 at 3.09 Å) and 2 Zr at 3.61 Å", "Rh": "6 Zn (2 at 2.55 and 4 at 2.60 Å), 2 Zr at 2.83 Å and 1 Y at 2.90 Å", "Pt": "3 Zn (1 at 2.63, 1 at 2.74 and 1 at 2.75 Å), 4 Zr (2 at 2.81 and 2 at 2.82 Å) and 2 Y at 2.90 Å", "Zn1": "2 Rh at 2.55 Å, 2 Pt at 2.74 Å, 2 Y at 3.05 Å and 4 Zr at 3.09 Å", "Zn2": "2 Rh at 2.60 Å, 2 Pt at 2.63 and 2.75 Å, 4 Zr (2 at 3.06 and 2 at 3.08 Å) and 2 Y at 3.10 Å"}, "shortest_distances_of_other_pairs_Å": {"Zn–Zn": 3.18, "Rh–Rh": 3.61, "Pt–Pt": 3.61, "Y–Zr": 3.79}, "lowest_mixture_of_other_formulas": [{"formula": "YPtZn", "space_group": "Pnma", "share_of_atoms": 0.333, "formation_energy_eV_per_atom": -1.04, "structure_is_by_analogy": true}, {"formula": "ZrPtZn", "space_group": "Cmcm", "share_of_atoms": 0.333, "formation_energy_eV_per_atom": -0.914, "structure_is_from": "Alexandria"}, {"formula": "ZrRhZn", "space_group": "Cmcm", "share_of_atoms": 0.333, "formation_energy_eV_per_atom": -0.735, "structure_is_from": "Alexandria"}], "energy_above_that_mixture_meV_per_atom": 62}, "notes_on_the_results": {"notes": ["The formation energy is relative to hcp Y (ferromagnetic in r²SCAN, unlike the real metal; the moments lower that metal by about 40 meV per Y atom), ω-Zr (lower in r²SCAN than its usual form), fcc Rh, fcc Pt and hcp Zn.", "No lower state came from starting with parallel or opposed spins."]}, "run_times": {"relaxation_and_ground_state": ["The learned potential PET-MAD, first guess at the structure, which DFT may not use (9 atoms): 24 s on 4 vCPUs (AMD EPYC).", "r²SCAN single point, 8 runs (9 atoms): from 10 s (224 k-points, light settings) to 34 s (210 k-points, spin-polarised, light settings) on 4 vCPUs (AMD EPYC), summing to 3.1 min.", "r²SCAN single point, 5 runs (spin-polarised, light settings): from 11 s (9 atoms, 210 k-points) to 22 s (18 atoms, 5×5×5 k-mesh) on 16 vCPUs (AMD EPYC), summing to 85 s.", "r²SCAN relaxation (9 atoms, 210 k-points, 5 steps): 17 s on 16 vCPUs (AMD EPYC).", "r²SCAN single point with band energies (9 atoms, 288 k-points, bands at 228 k-points): 13 s on 16 vCPUs (AMD EPYC).", "r²SCAN single point with density of states (9 atoms, 128 k-points, 1,024-point k-mesh for the density of states): 17 s on 16 vCPUs (AMD EPYC).", "r²SCAN+SOC single point with density of states (9 atoms, 128 k-points, 1,024-point k-mesh for the density of states): 43 s on 16 vCPUs (AMD EPYC).", "Together these used 61 vCPU-minutes."]}}